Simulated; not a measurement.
{"formula": "K2AcRhO5", "space_group": "Immm", "property": "electric field gradients and quadrupole couplings", "method": {"name": "r²SCAN", "program": "dft", "known_error": "In our tests on 74 crystals, none a known magnet or with a U, 83 quadrupole couplings lay typically 10% from the measured ones, but small ones can be far off, and in four salts with nearly degenerate d orbitals Fe's Mössbauer splittings were mostly 1.6 to 3 times too large."}, "notes": ["The gradients are for atoms at rest. Vzz is the tensor's principal value of largest size. A coupling is the size of eQVzz/h, for the isotope's tabulated quadrupole moment Q (Stone, IAEA, INDC(NDS)-0833, 2021). A site's number counts its element's sites in the structure's order.", "We haven't compared a gradient at Ac with measurement, so the known error doesn't cover it.", "The gradients are those of the magnetic state, whose order, uneven filling of the orbitals or slight distortion can give a site a gradient or an asymmetry that the structure's symmetry forbids. Where it makes a site's atoms differ, the largest is given. An NQR line leaves out the hyperfine field of that order, which would split it.", "The values leave out spin–orbit coupling.", "The remaining notes are on the crystal's structure and ground state.", "Without a U, r²SCAN can turn an insulating oxide or halide with moments into a metal.", "The magnetic orders were compared without spin–orbit coupling, which is strong on Rh, and can change which is lowest.", "r²SCAN can give a metal moments that are too large, or that the real one lacks, and can choose the wrong order."], "caution": "Some of these results are doubtful; see the notes after them.", "structure": {"cell": {"a": 3.8, "b": 5.697, "c": 12.761}, "sites": [["K", "4i", 0, 0, 0.2141], ["Rh", "2b", 0, 0.5, 0.5], ["Ac", "2d", 0.5, 0, 0.5], ["O", "2a", 0, 0, 0], ["O", "8l", 0, 0.245, 0.395]], "relaxed_in": "r²SCAN", "starting_structure": "a calculated one from the Alexandria database"}, "values": {"sites": {"K": {"Vzz_1e21_V_per_m2": -3.13, "asymmetry": 0.08, "Vzz_axis": "along c (towards a neighbouring O)", "isotope": "39K", "quadrupole_coupling_size_MHz": 4.57, "highest_NQR_line_MHz": 2.29}, "Rh": {"Vzz_1e21_V_per_m2": -2.59, "asymmetry": 0.62}, "Ac": {"Vzz_1e21_V_per_m2": 34.9, "asymmetry": 0.89}, "O1": {"Vzz_1e21_V_per_m2": 11.6, "asymmetry": 0.18, "isotope": "17O", "quadrupole_coupling_size_MHz": 7.19, "highest_NQR_line_MHz": 2.14}, "O2": {"Vzz_1e21_V_per_m2": 8.38, "asymmetry": 0.3, "isotope": "17O", "quadrupole_coupling_size_MHz": 5.19, "highest_NQR_line_MHz": 1.53}}}, "ground_state": {"method": "r²SCAN", "program": "dft", "energy_above_hull_meV_per_atom": 18, "magnetic_order": "antiferromagnetic"}, "notes_on_the_results": {"notes": ["At Rh, Ac, O1 and O2, a coarser mesh of k-points may change the gradient by up to a quarter, or by 0.04 × 10²¹ V/m² where it is small.", "Where the asymmetry is near 1, Vzz's sign and axis say little."]}, "run_times": {"this_property": ["r²SCAN single point with electric field gradients, 2 runs (18 atoms, spin-polarised): 51 s (400 k-points) and 71 s (735 k-points) on 16 vCPUs (Intel Xeon)."]}}